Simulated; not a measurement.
{"formula": "CdMoTeO6", "space_group": "P-42_1m", "property": "the gap in a hybrid whose share of exact exchange follows the crystal's screening", "method": {"name": "a dielectric-dependent hybrid, starting from the crystal as relaxed in r²SCAN+rVV10", "program": "dft", "run_in": "DD-r²SCANH with spin–orbit coupling", "in_general": "DD-r²SCANH is r²SCAN with a share 1/ε∞ of exact exchange at every range. Elements beyond Ni bring spin–orbit coupling, except beside some lanthanides. Zero-point motion, narrowing wide gaps by up to 1 eV, is omitted. Allowing for both, over 39 solids (Riemelmoser et al., 2026, Nat. Commun. 17, 8323) its mean error was 0.1 eV for gaps under 4.5 eV and 0.4 above. HSE06 rivals it only below 2 eV. The DFT code gives the permittivity and the levels, and our own scripts find the band edges among them.", "caveats": ["This hybrid has no fitted number, but its authors chose r²SCAN as its base by agreement with measured band gaps, and this crystal may have been among those compared."]}, "values": {"band_gap_by_DD-r²SCANH_in_eV": 5.02, "excess_of_the_least_direct_gap_over_the_band_gap_by_DD-r²SCANH_in_eV": 0.1, "electronic_permittivity_by_r²SCAN": 4.52}, "structure": {"cell": {"a": 5.261, "c": 8.991}, "sites": [["Cd", "2a", 0, 0, 0], ["Mo", "2c", 0, 0.5, 0.3155], ["Te", "2c", 0, 0.5, 0.7383], ["O", "4e", 0.1821, 0.6821, 0.4321], ["O", "4e", 0.2823, 0.7823, 0.7869], ["O", "4e", 0.306, 0.806, 0.1258]], "relaxed_in": "r²SCAN+rVV10", "starting_structure": "a measured one from the Crystallography Open Database"}, "notes_on_the_results": {"notes": ["The DFT code calculated the crystal as relaxed in r²SCAN+rVV10, with no atom moved, in the dielectric-dependent hybrid DD-r²SCANH, which here is r²SCAN with 22.1% exact exchange at every range.", "That share is the inverse of the electronic permittivity, which by perturbation theory in r²SCAN is 4.52, the mean of the principal values 3.89, 4.83 and 4.83.", "Band gap in DD-r²SCANH, with spin–orbit coupling: 5.02 eV, indirect, from a point near k = (0.38, 0.38, 0.5) to a point near k = (0.46, 0, 0.5). The least direct gap is 5.12 eV, at a point near k = (0.46, 0, 0.5). Without the coupling the band gap is 5.06 eV. Here k is in the reciprocal axes of the conventional cell."]}, "run_times": {"this_calculation": ["r²SCAN DFPT permittivity and Born charges with their ground state (18 atoms, 36 k-points, further k-points of its own for the field's response): 14 s on 16 vCPUs (Intel Xeon).", "r²SCAN-based global hybrid single point with band energies (18 atoms, 32 k-points, bands at 3 k-points): 49 s on 16 vCPUs (AMD EPYC).", "r²SCAN+SOC single point with band energies (18 atoms, 36 k-points, with a search for the band edges over many further k-points): 17 s on 16 vCPUs (Intel Xeon).", "r²SCAN-based global hybrid+SOC single point with band energies (18 atoms, 32 k-points, bands at 2 k-points): 7.8 min on 32 vCPUs (Intel Xeon).", "Together these used 4.5 vCPU-hours."]}}